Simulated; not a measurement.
{"material": "amorphous SiO₂/largely crystalline HfO₂ with an oxide layer of 75% Th and 25% Mg", "family": "dipole layers between amorphous silica and largely crystalline hafnia", "design": {"dopant": "Th", "codopant": "Mg", "share": 25}, "added_cations_1e14_per_cm2": {"Mg": 1.81, "Th": 5.44}, "method": "Learned potentials made this structure. NEP89 quenched the two films, and PET-MAD relaxed them, and then, with every mass set to 25 u, melted the middle of the stack at 5000 K, held it at 3200 K for 4.5 ps, cooled it to 1400 K in 9 ps and then to 100 K, and relaxed it. r²SCAN at 500 eV (PAW, Γ point, dipole correction) then relaxed it for up to 12 steps, towards 0.12 eV/Å. Atoms tagged 0 stayed where the potentials put them, and those tagged 2 moved as one body. The undoped stacks' and crystalline oxides' values were calculated beforehand in the DFT code, with the same PAW files. A threshold shift is the vacuum step of a blank, which is the same stack with a layer of HfO₂, less this stack's.", "check_against_measurements": "This method missed its check: for six elements, differences between mean shifts were 0.32 V off, where 0.25 was allowed and predicting no change gives 0.44. That supports a large change's direction, and not its size. The other quantities are unchecked. No measured shift was compared for Th.", "limits": "There is no silicon channel, gate metal or fixed charge, and the layer was put at the interface by hand. The potentials have no explicit long-range electrostatics. PET-MAD's energies favour large dipoles more than r²SCAN's do, so it probably exaggerates differences between layers. The slab's free faces can set its gap. The melt's height is fixed by an assumed volume for each oxide, which the added thickness mostly repeats.", "note": "This is one small glass. Its step scatters from glass to glass by 0.6 to 1.2 V, depending on the layer, so only the mean of many is a prediction. A state's shares are as the DFT code divides it among the atoms, and another division would give other shares.", "zero_of_the_shifts": "The blank only adds HfO₂ to HfO₂, which should shift nothing, yet its vacuum step lies 0.26 ± 0.05 V from that of the stack with no layer, for an unknown cause. So the zero of these shifts is unsure by about that much, and those from the blank were mostly more negative than the measured ones.", "threshold_shift_of_all_cells_V": {"mean": -0.426, "standard_error": 0.066, "cells": 126, "mean_from_the_stack_with_no_layer": -0.151}, "r2SCAN": {"vacuum_step_hafnia_less_silica_eV": -1.308, "slab_gap_eV": 3.782, "highest_filled_state_shares": {"Si": 0.0, "O": 0.9, "Hf": 0.02, "Th": 0.08, "Mg": 0.0}, "lowest_empty_state_shares": {"Si": 0.0, "O": 0.46, "Hf": 0.54, "Th": 0.0, "Mg": 0.0}, "threshold_shift_V": -0.232, "largest_force_left_eV_per_angstrom": 0.093, "dopants": {"Mg": {"effective_coordination_number": 4.73, "oxygen_bond_angstrom": 2.045, "share_of_its_oxygens_on_Si": 0.3, "share_of_its_oxygens_on_Hf": 0.5}, "Th": {"effective_coordination_number": 5.53, "oxygen_bond_angstrom": 2.339, "share_of_its_oxygens_on_Si": 0.28, "share_of_its_oxygens_on_Hf": 0.64}}, "Si_O_Si_bridges": 44, "oxygens_on_one_Si": 8, "O_O_bonds": 0}, "structure_from_the_learned_potentials": {"cell_angstrom": [10.5, 10.5, 30.0], "elements": "Si O Si O O O O Si Si Si O Si Si O O O O O Si O O O Si Si O O Si O O Si Si O Si O O O O O Si O O Si O O O O O Si Si O O O O Si Si O O O O O O Si Si O O O O Si O Si O O O Hf Hf O Hf Hf O Hf Hf O O O O O O O O O Hf Hf Hf O O O O O O O Hf Hf Hf Hf O O O O Hf O O O Hf O O Hf O O O O O Hf O O O O O Hf O O O O Hf O Hf Hf Hf Hf O O O O O Hf O O O O O Th O O O O Mg Mg Th O O O O Th Th Th Th O", "tags": "1111100100001101100111010101011000010011100001010010110000011100101110112221112112112111112221111212111212121111121222121121221211121111121112211111111111111111111111", "positions_angstrom": [[6.358, 6.916, 9.741], [0.688, 0.475, 12.365], [3.205, 4.697, 12.112], [3.724, 1.267, 12.436], [7.13, 0.382, 9.867], [4.228, 0.771, 6.166], [3.615, 0.023, 8.521], [10.168, 6.157, 10.295], [8.544, 1.323, 6.282], [1.654, 8.799, 6.787], [7.317, 7.693, 6.264], [6.32, 3.353, 6.318], [7.554, 4.592, 11.006], [7.082, 3.317, 10.139], [10.498, 6.438, 8.708], [6.536, 5.9, 11.016], [8.839, 5.245, 10.308], [3.289, 8.769, 6.617], [4.272, 9.977, 7.136], [6.799, 8.376, 10.186], [10.307, 2.579, 10.929], [10.166, 7.453, 11.277], [1.027, 1.058, 5.998], [5.714, 3.051, 9.317], [3.034, 5.487, 8.183], [4.716, 2.037, 10.05], [7.544, 6.204, 6.906], [0.659, 7.532, 13.908], [8.376, 9.32, 8.147], [3.825, 0.949, 10.845], [8.019, 10.19, 13.199], [3.107, 3.1, 7.292], [0.102, 6.146, 7.128], [7.594, 2.522, 5.734], [7.888, 10.376, 5.866], [8.63, 1.106, 12.527], [9.104, 5.886, 6.599], [1.35, 9.315, 8.328], [1.025, 3.605, 10.677], [9.688, 0.197, 10.188], [0.692, 5.146, 11.021], [2.081, 4.222, 7.828], [1.308, 1.248, 7.603], [0.946, 4.78, 6.82], [2.177, 1.953, 5.219], [2.373, 3.388, 11.549], [8.712, 1.345, 7.927], [6.285, 9.795, 10.725], [7.343, 9.203, 6.867], [6.665, 4.953, 6.326], [6.708, 9.783, 12.297], [1.139, 9.95, 5.739], [4.706, 10.058, 10.758], [3.97, 5.704, 9.456], [8.544, 0.18, 9.051], [5.803, 9.532, 7.258], [6.145, 2.661, 7.797], [0.892, 7.412, 6.478], [7.179, 6.339, 8.485], [7.645, 4.116, 12.536], [1.359, 3.576, 9.105], [10.005, 1.107, 11.53], [2.012, 0.276, 8.715], [4.918, 3.121, 5.482], [3.268, 5.796, 10.905], [10.025, 1.533, 5.638], [2.255, 0.834, 10.233], [9.864, 7.688, 12.907], [4.972, 4.465, 9.332], [3.613, 2.255, 5.992], [4.813, 7.062, 9.29], [9.264, 9.202, 13.066], [2.119, 9.682, 22.932], [9.125, 8.01, 24.062], [0.386, 5.574, 22.454], [10.364, 3.058, 13.539], [9.111, 2.69, 21.978], [10.111, 0.656, 16.818], [9.134, 4.584, 22.959], [5.174, 2.826, 18.13], [5.806, 7.666, 20.135], [7.375, 6.765, 24.19], [6.938, 2.047, 17.813], [7.54, 1.081, 21.523], [5.623, 1.618, 23.636], [1.374, 10.492, 17.879], [2.116, 1.684, 20.012], [4.96, 4.693, 18.567], [2.276, 2.337, 14.608], [5.549, 1.88, 19.935], [3.866, 0.282, 23.469], [7.367, 0.282, 23.48], [5.622, 8.018, 24.055], [2.525, 9.515, 20.21], [3.879, 3.722, 21.387], [0.421, 6.191, 20.483], [2.259, 7.399, 18.227], [3.877, 9.204, 24.772], [0.149, 8.744, 20.099], [9.125, 1.614, 23.652], [0.666, 0.165, 19.799], [2.561, 1.353, 16.573], [3.861, 0.428, 19.876], [3.885, 5.577, 22.452], [7.363, 6.345, 20.533], [2.124, 1.618, 23.634], [5.474, 9.698, 19.969], [2.114, 7.111, 22.255], [7.681, 8.2, 17.276], [3.924, 1.224, 21.737], [9.36, 0.708, 18.845], [6.54, 2.421, 14.75], [2.143, 2.703, 21.835], [5.636, 4.591, 22.949], [7.786, 8.827, 19.592], [0.364, 0.28, 23.479], [5.616, 7.11, 22.25], [3.875, 6.763, 24.193], [5.847, 7.383, 18.16], [0.371, 9.2, 24.78], [5.163, 5.058, 15.42], [7.214, 0.413, 19.282], [7.364, 9.203, 24.78], [8.951, 1.588, 15.573], [2.134, 4.588, 22.951], [0.376, 6.759, 24.199], [7.404, 3.647, 21.413], [7.39, 5.574, 22.452], [0.352, 3.596, 21.444], [7.254, 10.256, 14.595], [9.52, 9.179, 16.606], [5.624, 9.683, 22.92], [8.469, 2.942, 14.058], [9.082, 6.969, 18.088], [2.173, 0.436, 13.613], [9.167, 7.33, 20.027], [5.635, 2.72, 21.877], [2.121, 8.014, 24.061], [3.765, 3.105, 16.634], [1.706, 5.849, 16.205], [0.143, 1.055, 21.607], [9.128, 7.107, 22.254], [9.119, 9.678, 22.934], [2.001, 7.557, 20.18], [0.82, 2.399, 16.794], [3.995, 0.583, 15.205], [8.781, 4.54, 15.109], [3.036, 9.192, 13.337], [2.491, 5.247, 13.462], [5.061, 9.128, 14.481], [1.246, 10.457, 15.429], [6.726, 7.628, 15.594], [3.371, 7.919, 15.686], [4.701, 4.246, 12.518], [2.747, 7.237, 13.628], [7.116, 1.06, 16.084], [4.09, 6.087, 17.126], [3.921, 6.721, 20.441], [6.968, 10.077, 17.441], [4.026, 1.024, 18.0], [4.972, 7.238, 13.404], [6.718, 5.935, 13.982], [1.11, 8.079, 16.354], [4.497, 2.978, 14.357], [0.753, 4.178, 15.108], [8.626, 6.746, 13.282]]}, "structure_after_r2SCAN": {"cell_angstrom": [10.5, 10.5, 30.0], "elements": "Si O Si O O O O Si Si Si O Si Si O O O O O Si O O O Si Si O O Si O O Si Si O Si O O O O O Si O O Si O O O O O Si Si O O O O Si Si O O O O O O Si Si O O O O Si O Si O O O Hf Hf O Hf Hf O Hf Hf O O O O O O O O O Hf Hf Hf O O O O O O O Hf Hf Hf Hf O O O O Hf O O O Hf O O Hf O O O O O Hf O O O O O Hf O O O O Hf O Hf Hf Hf Hf O O O O O Hf O O O O O Th O O O O Mg Mg Th O O O O Th Th Th Th O", "tags": "1111100100001101100111010101011000010011100001010010110000011100101110112221112112112111112221111212111212121111121222121121221211121111121112211111111111111111111111", "positions_angstrom": [[6.37, 6.907, 9.753], [0.72, 0.438, 12.357], [3.24, 4.67, 12.093], [3.743, 1.246, 12.427], [7.13, 0.384, 9.859], [4.228, 0.771, 6.166], [3.615, 0.023, 8.521], [10.183, 6.144, 10.291], [8.544, 1.323, 6.282], [1.654, 8.799, 6.787], [7.317, 7.693, 6.264], [6.32, 3.353, 6.318], [7.572, 4.58, 11.007], [7.087, 3.31, 10.143], [10.498, 6.438, 8.708], [6.56, 5.889, 11.024], [8.853, 5.233, 10.303], [3.289, 8.769, 6.617], [4.272, 9.977, 7.136], [6.815, 8.365, 10.2], [10.334, 2.546, 10.914], [10.223, 7.454, 11.252], [1.027, 1.058, 5.998], [5.72, 3.048, 9.32], [3.034, 5.487, 8.183], [4.722, 2.024, 10.04], [7.544, 6.204, 6.906], [0.734, 7.552, 13.876], [8.376, 9.32, 8.147], [3.836, 0.933, 10.836], [8.06, 10.174, 13.172], [3.107, 3.1, 7.292], [0.102, 6.146, 7.128], [7.594, 2.522, 5.734], [7.888, 10.376, 5.866], [8.666, 1.092, 12.509], [9.104, 5.886, 6.599], [1.35, 9.315, 8.328], [1.039, 3.589, 10.678], [9.701, 0.172, 10.175], [0.695, 5.126, 11.026], [2.081, 4.222, 7.828], [1.308, 1.248, 7.603], [0.946, 4.78, 6.82], [2.177, 1.953, 5.219], [2.393, 3.372, 11.539], [8.712, 1.345, 7.927], [6.296, 9.791, 10.718], [7.343, 9.203, 6.867], [6.665, 4.953, 6.326], [6.73, 9.806, 12.286], [1.139, 9.95, 5.739], [4.716, 10.04, 10.746], [3.977, 5.701, 9.451], [8.544, 0.18, 9.051], [5.803, 9.532, 7.258], [6.145, 2.661, 7.797], [0.892, 7.412, 6.478], [7.179, 6.339, 8.485], [7.683, 4.1, 12.54], [1.373, 3.568, 9.106], [10.041, 1.074, 11.514], [2.012, 0.276, 8.715], [4.918, 3.121, 5.482], [3.277, 5.791, 10.905], [10.025, 1.533, 5.638], [2.263, 0.832, 10.231], [9.935, 7.681, 12.878], [4.976, 4.462, 9.327], [3.613, 2.255, 5.992], [4.824, 7.057, 9.299], [9.293, 9.181, 13.009], [2.273, 9.731, 22.915], [9.279, 8.06, 24.045], [0.54, 5.623, 22.436], [10.441, 3.017, 13.518], [9.269, 2.737, 21.962], [10.203, 0.644, 16.807], [9.289, 4.633, 22.942], [5.328, 2.819, 18.078], [5.952, 7.687, 20.112], [7.53, 6.814, 24.173], [7.099, 2.027, 17.797], [7.677, 1.119, 21.511], [5.778, 1.667, 23.619], [1.486, 10.511, 17.88], [2.266, 1.719, 19.998], [5.118, 4.67, 18.522], [2.35, 2.308, 14.611], [5.684, 1.92, 19.908], [4.02, 0.332, 23.452], [7.522, 0.331, 23.463], [5.777, 8.068, 24.038], [2.668, 9.544, 20.193], [4.033, 3.766, 21.377], [0.568, 6.226, 20.47], [2.408, 7.406, 18.209], [4.032, 9.254, 24.755], [0.291, 8.767, 20.076], [9.28, 1.663, 23.635], [0.804, 0.19, 19.787], [2.661, 1.337, 16.593], [4.009, 0.458, 19.869], [4.04, 5.626, 22.435], [7.514, 6.366, 20.517], [2.279, 1.667, 23.617], [5.614, 9.718, 19.968], [2.268, 7.161, 22.238], [7.783, 8.194, 17.257], [4.077, 1.269, 21.725], [9.488, 0.7, 18.848], [6.61, 2.392, 14.73], [2.303, 2.74, 21.813], [5.79, 4.64, 22.932], [7.917, 8.833, 19.572], [0.519, 0.329, 23.462], [5.77, 7.16, 22.232], [4.029, 6.812, 24.176], [5.941, 7.391, 18.154], [0.525, 9.249, 24.763], [5.226, 5.033, 15.369], [7.351, 0.426, 19.261], [7.519, 9.252, 24.764], [9.05, 1.549, 15.541], [2.289, 4.637, 22.934], [0.53, 6.809, 24.182], [7.558, 3.688, 21.41], [7.545, 5.624, 22.435], [0.509, 3.639, 21.441], [7.33, 10.216, 14.586], [9.618, 9.158, 16.599], [5.779, 9.732, 22.903], [8.546, 2.904, 14.025], [9.191, 6.959, 18.072], [2.197, 0.42, 13.613], [9.31, 7.349, 19.993], [5.789, 2.761, 21.854], [2.276, 8.063, 24.044], [3.854, 3.091, 16.62], [1.744, 5.829, 16.211], [0.303, 1.095, 21.596], [9.283, 7.156, 22.237], [9.273, 9.727, 22.918], [2.148, 7.591, 20.155], [0.906, 2.38, 16.799], [4.055, 0.552, 15.201], [8.88, 4.477, 15.103], [3.084, 9.189, 13.342], [2.549, 5.227, 13.452], [5.104, 9.133, 14.484], [1.306, 10.446, 15.437], [6.818, 7.607, 15.586], [3.453, 7.856, 15.669], [4.735, 4.197, 12.472], [2.836, 7.219, 13.563], [7.221, 1.036, 16.061], [4.163, 6.066, 17.1], [4.065, 6.733, 20.438], [7.071, 10.064, 17.433], [4.158, 1.018, 17.988], [5.081, 7.268, 13.383], [6.805, 5.934, 13.981], [1.19, 8.045, 16.326], [4.55, 2.942, 14.328], [0.798, 4.119, 15.131], [8.735, 6.707, 13.281]]}, "run_times": ["melt and quench of 2 cells with the learned potential PET-MAD, 64 runs (166 atoms): 3,061 to 6,061 s each on 4 vCPUs (AMD EPYC, Intel Xeon).", "r²SCAN relaxation, 127 runs (166 atoms): 162 to 914 s each on 16 vCPUs (AMD EPYC, Intel Xeon).", "HSE06 single point, 4 runs (166 atoms): 492 to 948 s each on 16 vCPUs (AMD EPYC, Intel Xeon)."]}